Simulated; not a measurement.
{"material": "amorphous Nb₀.₆Ta₀.₄O₂.₅ on Si", "family": "amorphous insulators on silicon, germanium and other cubic channels", "design": {"channel": "Si", "host": "Nb", "guest": "Ta", "share": 0.4, "nitrogen": 0}, "what": "one periodic stack of amorphous Nb₀.₆Ta₀.₄O₂.₅ and Si(001), with two interfaces", "formula": "Nb18Ta12O91Si88", "method": "A stack is periodic, with two abrupt interfaces on Si(001), and has no native oxide, interlayer, hydrogen or fixed charge. The insulator has just enough extra anions to take the electrons of the faces' cut bonds. The insulator was melted and quenched between the faces by the learned potential PET-MAD, with every mass set to 25 u, under restraints that keep the channel whole, its back bonds free of anions, the anions apart and the film unpolarised. Then r²SCAN relaxed it for up to about eight steps at one k-point, with the channel's inner planes held, and lined up the two sides by the potentials at their atoms. The insulator's edges are medians over 6 cells of the glass alone, which PET-MAD quenched and r²SCAN relaxed. They are from PBE0 with 1/ε∞ of exact exchange, in one snapshot of PET-MAD's zero-point and 300 K vibrations. The channel's edges are HSE06's at r²SCAN's lattice, with the valence edge raised as spin–orbit coupling raises r²SCAN's. The code is our DFT code, but for the channel's lattice and spin–orbit shift and the glass's ε∞, which are VASP's.", "check_against_measurements": {"summary": "This method failed its check, against internal photoemission from one group on 12 channels and photoemission from seven groups on silicon. Between channels, a change in the insulator's conduction edge over the channel's valence edge was 0.68 eV off (root mean square), where 0.5 was allowed and predicting no change gives 0.70. A change of insulator was 0.69 eV off for electrons, against 0.64, and 0.87 for holes, against 0.92. Without silica, both were about twice as far off as predicting no change. Against internal photoemission, the conduction edges of insulators other than silica lay 0.5 eV too low on silicon, on average, and 0.5 eV too high on germanium. Barriers for holes were 0.7 eV too high on average, and Al₂O₃'s and HfO₂'s on silicon 0.9 to 2.3 eV too high. Nine of the alloy channels weren't compared, SiGe among them. The channel's gap, which the barrier for electrons subtracts, is unchecked, as are the density, the permittivity and the bonds.", "properties": {}}, "caveats": ["The potential feels no long-range field, and it sets where the ions near the interface end up, and so the interface's dipole. Melting eight pairs again in r²SCAN moved their mean barriers by up to 0.7 eV, and the standard errors leave that out.", "A stack has a gap if r²SCAN gives it over 0.3 eV at its one k-point. The others are averaged in, and the mean is unsound if they are the majority.", "By our own rule, a cell is partly crystallised if its cations' strongest Bragg peak is over half a perfect crystal's. Glassy ones have 0.15 to 0.4 of it, and some lie between.", "The hybrid's gaps of these glasses can miss those of real films by about 2 eV either way. Silica's is 9.9 eV against a measured 8.9 (Afanas'ev and Stesmans, 2000)."], "this_stack": {"electron_barrier_ev": -0.063, "hole_barrier_ev": 4.001, "r2scan_gap_at_one_k_point_ev": 0.087}, "mean_of_all_stacks": {"electron_barrier_ev": 0.249, "hole_barrier_ev": 3.689, "percent_with_a_gap": 60.0}, "partly_crystallised": false, "strongest_bragg_peak_of_the_cations": 0.215, "mean_atom_of_the_channel_faces": {"bonds_to_insulator_anions": 2.125, "bonds_to_insulator_cations": 0.0, "bonds_along_the_face": 0.0, "share_with_under_four_bonds": 0.0}, "largest_force_left_ev_angstrom": 0.108, "quench_ps": 13.8, "structure_from_learned_potential": {"lattice_angstrom": [[10.88, 0.0, 0.0], [0.0, 10.88, 0.0], [0.0, 0.0, 30.698]], "sites_fractional": [["Si", 0.9733, 0.9858, 0.4428], ["Si", 0.2746, 0.2911, 0.4409], ["Si", 0.9872, 0.5261, 0.4428], ["Si", 0.206, 0.7214, 0.4456], ["Si", 0.5148, 0.035, 0.4448], ["Si", 0.728, 0.2385, 0.456], ["Si", 0.4921, 0.4875, 0.4364], ["Si", 0.7742, 0.7723, 0.4449], ["Si", 0.1136, 0.3835, 0.4008], ["Si", 0.37, 0.1318, 0.3998], ["Si", 0.1195, 0.8764, 0.4008], ["Si", 0.3655, 0.6295, 0.4005], ["Si", 0.6332, 0.3711, 0.3958], ["Si", 0.8663, 0.131, 0.399], ["Si", 0.6202, 0.879, 0.4039], ["Si", 0.8696, 0.638, 0.3944], ["Si", 0.9985, 0.2501, 0.3557], ["Si", 0.249, 0.9996, 0.3564], ["Si", 0.0031, 0.7547, 0.3529], ["Si", 0.2458, 0.5013, 0.355], ["Si", 0.5005, 0.2498, 0.3539], ["Si", 0.7466, 0.9991, 0.3556], ["Si", 0.4976, 0.753, 0.3572], ["Si", 0.7512, 0.5013, 0.3532], ["Si", 0.125, 0.125, 0.3101], ["Si", 0.375, 0.375, 0.3101], ["Si", 0.125, 0.625, 0.3101], ["Si", 0.375, 0.875, 0.3101], ["Si", 0.625, 0.125, 0.3101], ["Si", 0.875, 0.375, 0.3101], ["Si", 0.625, 0.625, 0.3101], ["Si", 0.875, 0.875, 0.3101], ["Si", 0.0, 0.0, 0.2658], ["Si", 0.25, 0.25, 0.2658], ["Si", 0.0, 0.5, 0.2658], ["Si", 0.25, 0.75, 0.2658], ["Si", 0.5, 0.0, 0.2658], ["Si", 0.75, 0.25, 0.2658], ["Si", 0.5, 0.5, 0.2658], ["Si", 0.75, 0.75, 0.2658], ["Si", 0.125, 0.375, 0.2215], ["Si", 0.375, 0.125, 0.2215], ["Si", 0.125, 0.875, 0.2215], ["Si", 0.375, 0.625, 0.2215], ["Si", 0.625, 0.375, 0.2215], ["Si", 0.875, 0.125, 0.2215], ["Si", 0.625, 0.875, 0.2215], ["Si", 0.875, 0.625, 0.2215], ["Si", 0.0, 0.25, 0.1772], ["Si", 0.25, 0.0, 0.1772], ["Si", 0.0, 0.75, 0.1772], ["Si", 0.25, 0.5, 0.1772], ["Si", 0.5, 0.25, 0.1772], ["Si", 0.75, 0.0, 0.1772], ["Si", 0.5, 0.75, 0.1772], ["Si", 0.75, 0.5, 0.1772], ["Si", 0.125, 0.125, 0.1329], ["Si", 0.375, 0.375, 0.1329], ["Si", 0.125, 0.625, 0.1329], ["Si", 0.375, 0.875, 0.1329], ["Si", 0.625, 0.125, 0.1329], ["Si", 0.875, 0.375, 0.1329], ["Si", 0.625, 0.625, 0.1329], ["Si", 0.875, 0.875, 0.1329], ["Si", 0.9976, 0.0028, 0.0901], ["Si", 0.2507, 0.249, 0.0864], ["Si", 0.0045, 0.4987, 0.0861], ["Si", 0.252, 0.7464, 0.0873], ["Si", 0.4985, 0.9998, 0.0872], ["Si", 0.7483, 0.2526, 0.089], ["Si", 0.4978, 0.5016, 0.0894], ["Si", 0.752, 0.7488, 0.0887], ["Si", 0.1293, 0.3763, 0.0394], ["Si", 0.3773, 0.1223, 0.0406], ["Si", 0.1338, 0.8873, 0.0498], ["Si", 0.3782, 0.6227, 0.0418], ["Si", 0.6181, 0.3721, 0.046], ["Si", 0.8752, 0.1314, 0.0458], ["Si", 0.6256, 0.8735, 0.0447], ["Si", 0.8764, 0.6239, 0.0433], ["Si", 0.0165, 0.2285, 0.9991], ["Si", 0.2245, 0.0192, 0.9997], ["Si", 0.9359, 0.7516, 0.9849], ["Si", 0.2873, 0.471, 0.9966], ["Si", 0.4918, 0.2621, 0.9968], ["Si", 0.7759, 0.9798, 0.0057], ["Si", 0.5266, 0.7288, 0.9998], ["Si", 0.7234, 0.5168, 0.005], ["O", 0.6984, 0.3105, 0.8938], ["O", 0.4674, 0.8734, 0.5788], ["Ta", 0.7094, 0.931, 0.6751], ["O", 0.066, 0.4625, 0.7964], ["O", 0.6919, 0.3529, 0.4894], ["O", 0.6172, 0.1383, 0.4582], ["Nb", 0.583, 0.4993, 0.7466], ["O", 0.1993, 0.406, 0.879], ["O", 0.4529, 0.1439, 0.5895], ["O", 0.5772, 0.5416, 0.6893], ["Ta", 0.246, 0.5044, 0.7872], ["O", 0.2846, 0.72, 0.5861], ["O", 0.2415, 0.3132, 0.6637], ["O", 0.8514, 0.7656, 0.8218], ["Ta", 0.9479, 0.1418, 0.5325], ["O", 0.2742, 0.3328, 0.8], ["Nb", 0.1967, 0.3821, 0.5401], ["Nb", 0.8004, 0.2147, 0.6323], ["O", 0.171, 0.0998, 0.6976], ["O", 0.2259, 0.2762, 0.4906], ["O", 0.1912, 0.6051, 0.7405], ["O", 0.2091, 0.8685, 0.7285], ["O", 0.8447, 0.1053, 0.8818], ["O", 0.1277, 0.1307, 0.9907], ["O", 0.4046, 0.9989, 0.7615], ["O", 0.0308, 0.7528, 0.5624], ["Nb", 0.1701, 0.5679, 0.897], ["O", 0.9501, 0.2575, 0.9508], ["O", 0.346, 0.0978, 0.8432], ["O", 0.9283, 0.3366, 0.8595], ["O", 0.094, 0.1872, 0.8255], ["O", 0.6929, 0.0824, 0.6409], ["O", 0.4555, 0.9997, 0.4926], ["O", 0.6745, 0.0153, 0.5484], ["Nb", 0.5166, 0.0171, 0.551], ["O", 0.7477, 0.3704, 0.6487], ["O", 0.3922, 0.3815, 0.4488], ["O", 0.0767, 0.759, 0.9667], ["O", 0.8238, 0.2152, 0.5745], ["O", 0.0494, 0.2685, 0.5446], ["O", 0.8913, 0.4905, 0.4824], ["Nb", 0.1871, 0.6598, 0.5427], ["O", 0.7483, 0.6916, 0.4889], ["O", 0.0328, 0.6997, 0.8821], ["Nb", 0.0878, 0.2606, 0.6848], ["Nb", 0.8852, 0.395, 0.9164], ["O", 0.0586, 0.2807, 0.7418], ["O", 0.8353, 0.248, 0.7798], ["O", 0.9971, 0.4125, 0.6699], ["O", 0.413, 0.148, 0.6811], ["O", 0.562, 0.5482, 0.4786], ["O", 0.7334, 0.0164, 0.9562], ["O", 0.2878, 0.5239, 0.5212], ["O", 0.3453, 0.9211, 0.6569], ["O", 0.6213, 0.6561, 0.7771], ["O", 0.2668, 0.7295, 0.9032], ["O", 0.0285, 0.0433, 0.4883], ["O", 0.6173, 0.4171, 0.8101], ["Nb", 0.0212, 0.0807, 0.8889], ["O", 0.008, 0.9787, 0.9348], ["O", 0.7901, 0.51, 0.7344], ["O", 0.4162, 0.5074, 0.7628], ["O", 0.3051, 0.6866, 0.6679], ["Nb", 0.3928, 0.2578, 0.6322], ["O", 0.7814, 0.4516, 0.962], ["Nb", 0.6831, 0.1274, 0.9125], ["Ta", 0.7259, 0.7891, 0.7803], ["O", 0.5223, 0.6423, 0.6147], ["O", 0.6067, 0.3234, 0.73], ["O", 0.9916, 0.6674, 0.6965], ["O", 0.0142, 0.4991, 0.9236], ["O", 0.799, 0.5377, 0.8767], ["O", 0.5791, 0.0457, 0.8785], ["O", 0.5112, 0.5685, 0.8833], ["Ta", 0.8848, 0.5373, 0.6862], ["O", 0.6736, 0.7625, 0.8818], ["O", 0.9855, 0.0157, 0.5774], ["O", 0.6914, 0.5096, 0.565], ["O", 0.2394, 0.7659, 0.4952], ["O", 0.2522, 0.9481, 0.9531], ["O", 0.7747, 0.8322, 0.7236], ["Ta", 0.2619, 0.2513, 0.8558], ["O", 0.1111, 0.9444, 0.8647], ["O", 0.0984, 0.6183, 0.4621], ["O", 0.3892, 0.3663, 0.9813], ["O", 0.8904, 0.8828, 0.0036], ["Nb", 0.1477, 0.8498, 0.9173], ["O", 0.8504, 0.7259, 0.9418], ["Ta", 0.6812, 0.1966, 0.7598], ["O", 0.5107, 0.3771, 0.629], ["Nb", 0.1644, 0.7315, 0.6987], ["O", 0.95, 0.1703, 0.6581], ["O", 0.568, 0.2027, 0.9564], ["O", 0.6245, 0.6195, 0.987], ["Nb", 0.9826, 0.8632, 0.6048], ["O", 0.0919, 0.5139, 0.56], ["Nb", 0.5731, 0.4086, 0.8664], ["Ta", 0.3155, 0.0151, 0.7065], ["O", 0.5697, 0.8489, 0.6632], ["O", 0.8372, 0.1864, 0.489], ["O", 0.4442, 0.8496, 0.8498], ["Nb", 0.5093, 0.7421, 0.8919], ["O", 0.7021, 0.0638, 0.7226], ["O", 0.6334, 0.916, 0.7984], ["O", 0.0956, 0.8409, 0.6473], ["O", 0.2439, 0.5363, 0.9513], ["Nb", 0.9924, 0.3092, 0.8027], ["Ta", 0.8518, 0.6945, 0.881], ["Ta", 0.4137, 0.7762, 0.6273], ["O", 0.1628, 0.1781, 0.902], ["Nb", 0.4739, 0.0063, 0.8194], ["O", 0.7804, 0.6039, 0.6431], ["Ta", 0.6331, 0.5149, 0.6268], ["Ta", 0.7206, 0.5193, 0.5046], ["O", 0.8738, 0.8794, 0.4578], ["O", 0.8275, 0.8671, 0.6351], ["O", 0.5736, 0.1526, 0.803], ["O", 0.2896, 0.3195, 0.5835], ["O", 0.2534, 0.5963, 0.8364], ["O", 0.4319, 0.3167, 0.8707], ["O", 0.4868, 0.7821, 0.9511]]}, "structure_after_r2scan": {"lattice_angstrom": [[10.88, 0.0, 0.0], [0.0, 10.88, 0.0], [0.0, 0.0, 30.698]], "sites_fractional": [["Si", 0.978, 0.9786, 0.4419], ["Si", 0.2795, 0.2864, 0.4402], ["Si", 0.994, 0.5255, 0.4428], ["Si", 0.2135, 0.7191, 0.4441], ["Si", 0.5199, 0.0322, 0.443], ["Si", 0.7362, 0.23, 0.4525], ["Si", 0.4956, 0.4821, 0.4357], ["Si", 0.7782, 0.7683, 0.4443], ["Si", 0.1172, 0.3805, 0.4017], ["Si", 0.3728, 0.1287, 0.399], ["Si", 0.1236, 0.8726, 0.4002], ["Si", 0.3706, 0.6265, 0.4005], ["Si", 0.6359, 0.3664, 0.396], ["Si", 0.8715, 0.1276, 0.4003], ["Si", 0.6244, 0.8759, 0.4037], ["Si", 0.873, 0.634, 0.3944], ["Si", 0.9992, 0.2496, 0.3558], ["Si", 0.2498, 0.9989, 0.3556], ["Si", 0.0032, 0.7536, 0.3525], ["Si", 0.2466, 0.5007, 0.3551], ["Si", 0.5009, 0.2502, 0.3533], ["Si", 0.7486, 0.9994, 0.3558], ["Si", 0.4991, 0.7527, 0.3567], ["Si", 0.7501, 0.4998, 0.3532], ["Si", 0.125, 0.125, 0.3101], ["Si", 0.375, 0.375, 0.3101], ["Si", 0.125, 0.625, 0.3101], ["Si", 0.375, 0.875, 0.3101], ["Si", 0.625, 0.125, 0.3101], ["Si", 0.875, 0.375, 0.3101], ["Si", 0.625, 0.625, 0.3101], ["Si", 0.875, 0.875, 0.3101], ["Si", 0.0, 0.0, 0.2658], ["Si", 0.25, 0.25, 0.2658], ["Si", 0.0, 0.5, 0.2658], ["Si", 0.25, 0.75, 0.2658], ["Si", 0.5, 0.0, 0.2658], ["Si", 0.75, 0.25, 0.2658], ["Si", 0.5, 0.5, 0.2658], ["Si", 0.75, 0.75, 0.2658], ["Si", 0.125, 0.375, 0.2215], ["Si", 0.375, 0.125, 0.2215], ["Si", 0.125, 0.875, 0.2215], ["Si", 0.375, 0.625, 0.2215], ["Si", 0.625, 0.375, 0.2215], ["Si", 0.875, 0.125, 0.2215], ["Si", 0.625, 0.875, 0.2215], ["Si", 0.875, 0.625, 0.2215], ["Si", 0.0, 0.25, 0.1772], ["Si", 0.25, 0.0, 0.1772], ["Si", 0.0, 0.75, 0.1772], ["Si", 0.25, 0.5, 0.1772], ["Si", 0.5, 0.25, 0.1772], ["Si", 0.75, 0.0, 0.1772], ["Si", 0.5, 0.75, 0.1772], ["Si", 0.75, 0.5, 0.1772], ["Si", 0.125, 0.125, 0.1329], ["Si", 0.375, 0.375, 0.1329], ["Si", 0.125, 0.625, 0.1329], ["Si", 0.375, 0.875, 0.1329], ["Si", 0.625, 0.125, 0.1329], ["Si", 0.875, 0.375, 0.1329], ["Si", 0.625, 0.625, 0.1329], ["Si", 0.875, 0.875, 0.1329], ["Si", 0.0024, 0.9969, 0.0895], ["Si", 0.2517, 0.2483, 0.0869], ["Si", 0.0043, 0.4988, 0.0868], ["Si", 0.2493, 0.7504, 0.0872], ["Si", 0.5002, 0.9983, 0.0884], ["Si", 0.7497, 0.2502, 0.0891], ["Si", 0.4991, 0.4997, 0.0893], ["Si", 0.7544, 0.7462, 0.089], ["Si", 0.1275, 0.3757, 0.0401], ["Si", 0.3781, 0.1184, 0.0422], ["Si", 0.1111, 0.8618, 0.0438], ["Si", 0.3764, 0.622, 0.0427], ["Si", 0.6178, 0.3676, 0.0459], ["Si", 0.8758, 0.1253, 0.0464], ["Si", 0.6233, 0.8677, 0.0462], ["Si", 0.8784, 0.6221, 0.0428], ["Si", 0.0211, 0.2209, 0.001], ["Si", 0.2236, 0.0102, 0.005], ["Si", 0.954, 0.7555, 0.9882], ["Si", 0.2844, 0.4718, 0.9977], ["Si", 0.4857, 0.2609, 0.9979], ["Si", 0.7695, 0.9762, 0.0074], ["Si", 0.5299, 0.7196, 0.0007], ["Si", 0.7271, 0.5111, 0.0065], ["O", 0.7028, 0.3015, 0.8958], ["O", 0.4788, 0.8545, 0.5765], ["Ta", 0.7168, 0.914, 0.6738], ["O", 0.0699, 0.4503, 0.7993], ["O", 0.7108, 0.3485, 0.4865], ["O", 0.6185, 0.1362, 0.4582], ["Nb", 0.5858, 0.485, 0.7462], ["O", 0.2106, 0.4053, 0.8794], ["O", 0.4478, 0.1251, 0.5875], ["O", 0.5813, 0.5233, 0.6889], ["Ta", 0.2493, 0.4921, 0.7875], ["O", 0.2889, 0.7083, 0.5833], ["O", 0.2453, 0.2891, 0.6641], ["O", 0.8492, 0.7517, 0.8225], ["Ta", 0.9532, 0.1292, 0.5312], ["O", 0.2818, 0.3233, 0.8012], ["Nb", 0.2005, 0.3701, 0.5393], ["Nb", 0.8094, 0.1991, 0.6348], ["O", 0.1772, 0.0794, 0.7004], ["O", 0.2366, 0.2651, 0.4908], ["O", 0.1949, 0.5851, 0.7388], ["O", 0.2193, 0.8444, 0.726], ["O", 0.8387, 0.0941, 0.8892], ["O", 0.1381, 0.1305, 0.9941], ["O", 0.408, 0.986, 0.7614], ["O", 0.0366, 0.7409, 0.5607], ["Nb", 0.1748, 0.5669, 0.8962], ["O", 0.9606, 0.2439, 0.9508], ["O", 0.3507, 0.0897, 0.8429], ["O", 0.9371, 0.3123, 0.8627], ["O", 0.1042, 0.1788, 0.8266], ["O", 0.6988, 0.0685, 0.6403], ["O", 0.4588, 0.9905, 0.4904], ["O", 0.6758, 0.0092, 0.5469], ["Nb", 0.5184, 0.0024, 0.5484], ["O", 0.7584, 0.3603, 0.65], ["O", 0.3955, 0.3775, 0.449], ["O", 0.0835, 0.7553, 0.958], ["O", 0.8376, 0.2024, 0.5779], ["O", 0.0537, 0.2591, 0.5423], ["O", 0.9002, 0.4918, 0.4829], ["Nb", 0.1927, 0.6484, 0.5384], ["O", 0.7498, 0.6867, 0.4881], ["O", 0.0339, 0.6686, 0.875], ["Nb", 0.0942, 0.2398, 0.6868], ["Nb", 0.8903, 0.385, 0.9182], ["O", 0.072, 0.2711, 0.7435], ["O", 0.8442, 0.2291, 0.7811], ["O", 0.9998, 0.3845, 0.6683], ["O", 0.4151, 0.1282, 0.6789], ["O", 0.567, 0.5371, 0.4788], ["O", 0.7099, 0.018, 0.9607], ["O", 0.2941, 0.5126, 0.5198], ["O", 0.3538, 0.9013, 0.6558], ["O", 0.6274, 0.6423, 0.7748], ["O", 0.2699, 0.732, 0.9003], ["O", 0.0376, 0.035, 0.4874], ["O", 0.6253, 0.4092, 0.811], ["Nb", 0.0172, 0.0891, 0.8948], ["O", 0.0238, 0.9913, 0.9409], ["O", 0.7999, 0.494, 0.733], ["O", 0.4207, 0.4921, 0.7619], ["O", 0.3082, 0.665, 0.6647], ["Nb", 0.3974, 0.2391, 0.6305], ["O", 0.7905, 0.4396, 0.965], ["Nb", 0.6725, 0.1223, 0.9147], ["Ta", 0.7305, 0.7764, 0.7797], ["O", 0.523, 0.623, 0.6144], ["O", 0.6161, 0.309, 0.7313], ["O", 0.0001, 0.639, 0.6901], ["O", 0.02, 0.4857, 0.9242], ["O", 0.7983, 0.5206, 0.8792], ["O", 0.5763, 0.0353, 0.8784], ["O", 0.514, 0.5608, 0.884], ["Ta", 0.8861, 0.512, 0.6829], ["O", 0.6773, 0.7517, 0.8847], ["O", 0.9934, 0.003, 0.5768], ["O", 0.6942, 0.4944, 0.5647], ["O", 0.2512, 0.7607, 0.494], ["O", 0.263, 0.9507, 0.9558], ["O", 0.783, 0.8207, 0.7233], ["Ta", 0.2717, 0.2452, 0.8579], ["O", 0.0986, 0.9479, 0.8681], ["O", 0.1049, 0.6184, 0.4628], ["O", 0.3842, 0.366, 0.9824], ["O", 0.875, 0.8801, 0.9945], ["Nb", 0.1627, 0.8593, 0.9181], ["O", 0.8705, 0.71, 0.9414], ["Ta", 0.6904, 0.18, 0.7598], ["O", 0.5215, 0.3539, 0.6282], ["Nb", 0.1703, 0.7083, 0.6959], ["O", 0.9532, 0.1448, 0.6622], ["O", 0.554, 0.2053, 0.9547], ["O", 0.6286, 0.612, 0.9863], ["Nb", 0.9902, 0.8497, 0.6033], ["O", 0.0946, 0.5039, 0.5558], ["Nb", 0.5827, 0.4028, 0.8673], ["Ta", 0.3215, 0.9937, 0.7066], ["O", 0.5775, 0.8312, 0.6619], ["O", 0.8353, 0.1694, 0.4911], ["O", 0.4493, 0.8392, 0.8493], ["Nb", 0.5133, 0.7334, 0.8928], ["O", 0.7093, 0.0507, 0.7214], ["O", 0.6353, 0.9019, 0.7974], ["O", 0.1022, 0.8258, 0.646], ["O", 0.2431, 0.5395, 0.9521], ["Nb", 0.9994, 0.2956, 0.8045], ["Ta", 0.8571, 0.6785, 0.8824], ["Ta", 0.4177, 0.7608, 0.6241], ["O", 0.173, 0.1779, 0.9033], ["Nb", 0.4787, 0.9952, 0.8202], ["O", 0.7795, 0.5904, 0.6423], ["Ta", 0.6376, 0.4973, 0.6246], ["Ta", 0.7266, 0.5126, 0.5035], ["O", 0.8776, 0.8749, 0.4586], ["O", 0.8346, 0.8535, 0.6337], ["O", 0.5813, 0.1386, 0.8029], ["O", 0.2925, 0.3133, 0.5846], ["O", 0.2622, 0.5915, 0.8344], ["O", 0.4424, 0.3086, 0.8715], ["O", 0.4884, 0.7733, 0.9518]]}, "definitions": "The barrier for holes is the channel's valence edge less the insulator's, and that for electrons is the insulator's conduction edge less the channel's. By our own rule, the glass's valence edge passes over one filled level for every 20 anions, which in oxides usually puts it 0.2 to 0.7 eV under the highest, and with nitrogen can put it further. Its conduction edge passes over up to as many empty levels that are spread over fewer than ten atoms.", "run_times": ["r²SCAN and HSE06 on the channel's crystal in our DFT code (8 atoms): 26 s on 16 vCPUs (Intel Xeon).", "melt, quench and vibrations of the glass with PET-MAD, 6 runs (98 atoms): 1,903 to 2,252 s each on 4 vCPUs (AMD EPYC).", "r²SCAN relaxation of the glass in our DFT code, 6 runs (98 atoms): 242 to 1,054 s each on 16 vCPUs (AMD EPYC, Intel Xeon).", "levels of the glass in our DFT code, once with HSE06 and twice with dielectric-dependent PBE0, 6 runs (98 atoms): 221 to 472 s each on 16 vCPUs (AMD EPYC, Intel Xeon).", "melt and quench of the insulator on the channel with PET-MAD, 10 runs (209 atoms): 807 to 1,215 s each on 16 vCPUs (AMD EPYC).", "r²SCAN relaxation of the stack in our DFT code, 10 runs (209 atoms): 118 to 696 s each on 16 vCPUs (AMD EPYC, Intel Xeon)."]}